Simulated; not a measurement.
{"formula": "Zn2Al", "space_group": "P-3m1", "property": "optical response and colour of a metal", "method": {"name": "r²SCAN", "program": "dft", "known_error": "In our tests on 21 metals, its reflectance near 633 nm missed the measured one by 4 percentage points in the median, but by 19 to 28 in copper, TiN and AuAl₂, and in an earlier test by 38 in VN."}, "notes": ["The spectrum is that of independent particles, without local fields or spin–orbit coupling. The free electrons' damping isn't calculated, but taken as 0.1 eV. The transitions between bands are smeared by 0.1 eV, and their lifetimes, which would smooth peaks and dips, are left out.", "A reflectance is a flat surface's at normal incidence, and the colour is that of its mirror reflection in daylight. They and ε are means over polarisations. The film is free-standing and has that mean ε, and the sunlight is AM1.5G. The sphere is far smaller than the wavelength, and a value for a range is a mean over photon energy. The dip is the lowest clear local minimum from 390 to 750 nm, and its place is only rough.", "The lowest plasmon is taken as the first energy at which ε₁ rises through zero with an ε₂ under 2, or under 5 if that zero is sharp. The strongest peak of energy loss can lie far higher. Over 8 eV ε₁ often grazes zero, so the plasmon can be many eV wide, and another zero could have counted. Its energy hasn't been tested against measurement."], "structure": {"cell": {"a": 2.798, "c": 6.6}, "sites": [["Zn", "2d", "1/3", "2/3", 0.3373], ["Al", "1a", 0, 0, 0]], "relaxed_in": "r²SCAN", "starting_structure": "a calculated one from the Alexandria database"}, "values": {"unscreened_plasma_energy_of_free_electrons_eV": 9.76, "least_unscreened_plasma_energy_over_polarisations_eV": 9.68, "polarisation_of_plasmon_and_onset": "none, as they are those of the mean ε", "lowest_plasmon_eV": 13.62, "interband_onset_eV": null, "reflectance_percent": {"450 nm": 84, "550 nm": 81, "633 nm": 83, "650 nm": 84}, "permittivity_at_633_nm": {"ε1": -33, "ε2": 23}, "dip_in_reflectance": {"wavelength_nm": 520, "reflectance_percent": 80}, "interband_ε2": {"0.5 eV": 90, "0.75 eV": 173, "1 eV": 76, "1.25 eV": 41, "1.5 eV": 27, "2 eV": 22, "3 eV": 10, "5 eV": 1.5}, "plasmonic_quality_−ε1/ε2_at_633_nm": 1.4, "colour_CIELAB": {"L*": 92, "a*": 2, "b*": -2, "C*": 3}, "sunlight_absorbed_by_an_opaque_piece_percent": 13, "daylight_through_a_10_nm_film_percent": 11, "width_of_hyperbolic_range_eV": 0.0, "absorption_of_a_small_sphere_in_water_um2_per_um3": {"400 to 700 nm": 5.0, "700 to 1350 nm": 0.92}, "mean_interband_ε2_from_800_to_2500_nm": 86}, "ground_state": {"method": "r²SCAN", "program": "dft", "energy_above_hull_meV_per_atom": 23, "magnetic_order": "none"}, "notes_on_the_results": {"notes": ["The free electrons' plasma energy is 9.76 eV (9.7 across c and 9.9 along c). With the transitions between bands, the lowest plasmon lies at 13.62 eV, where the mean ε₁ rises through zero and ε₂, with the free electrons' part, is 0.50.", "Up to 8 eV, the mean ε₂ of the transitions between bands has a local peak of 177 at 0.7 eV. It is already over 1 at 0.3 eV, the lowest energy that is looked at, so no onset is given. A clear window, in which it stays under 1 just above the plasmon, is looked for only where the plasmon lies under 5 eV.", "At 633 nm, depending on the polarisation, it reflects 84% across c and 81% along c, a contrast of 3 points.", "The absorption of a small sphere of it in water has no strong, clear peak between 0.5 and 5 eV, but rises to 39 μm² per μm³ by 5 eV. The sphere's plasmon needs ε₁ near −3.5 and a small ε₂."]}, "run_times": {"this_property": ["r²SCAN single point with independent-particle optics (3 atoms, 1,701 k-points, 31 bands, k·p interpolation between the k-points): 23 s on 4 vCPUs (AMD EPYC)."]}}